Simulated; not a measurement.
{"pair": "N–Ag", "atomic_numbers": [7, 47], "series": ["Short-range repulsion between N and another atom", "Short-range repulsion between Ag and another atom"], "about": "The energy of two neutral atoms as they're pushed together, over that of the separate atoms in the same method. It sets how an ion scatters and slows in plasma etching, sputtering and implantation. Each value is that of the lowest electronic state found with the nuclei at rest. A real collision can be too fast to stay in that state, and can eject electrons, and in a solid the neighbours change the last few eV.", "method": "All-electron calculations in PySCF, spin-unrestricted, with scalar relativity (spin-free X2C), Gaussian nuclei, density fitting and no spin–orbit coupling. The basis is Dyall's uncontracted all-electron triple-zeta one, to which we added even-tempered diffuse functions, and d and f functions in its gaps. It has no counterpoise correction. Of the functionals, r²SCAN is the main one, and only ωB97M-V has a term for dispersion.", "search": "At each distance r²SCAN searched the spins and the numbers of filled σ, π, δ and φ orbitals, in the like double-zeta basis, with real orbitals and the symmetry C2v. It moved one electron at a time, tried the neighbouring distances' configurations and orbitals, and tried opposite spins on the two atoms. The other methods ranked up to twelve of its configurations within 2 eV of its lowest, in that basis. Its own lowest few and each of theirs were then run in the triple-zeta basis, where each method gives its lowest. They all start from r²SCAN's orbitals, so they can miss a state that it puts higher or lacks, as where Hartree–Fock would part the two spins further, or slide into another of the same symmetry. No solution's stability was tested, so one may be a saddle point, and too high. For each free atom, up to eight within 2 eV were run in every method. A d-block atom was also run from every high-spin filling of its s and d orbitals, and of their hybrids. Under about 100 eV, Hartree–Fock then made a like search of its own for the pair, and gives the lower of its two results. MP2 and CCSD(T) weren't run on that search's states.", "correlated_methods": "CCSD(T) is unrestricted MP2 in the triple-zeta basis, plus the difference between CCSD(T) and MP2 in the double-zeta one, without its highest empty orbitals. For the pair it's the lowest over the configurations that are lowest in r²SCAN, ωB97M-V or MP2. A run with an amplitude over 0.6 has broken down, and isn't counted, for the pair or for an atom. CCSD(T) also needs the same Hartree–Fock determinant in both bases. So under 100 eV it isn't given where a jump in the difference between their MP2 correlation energies suggests otherwise, as at about 0.2% of points. MP2 and CCSD(T) correlate the outer 24 of the 54 electrons, and are given only at distances where a gap still lies between those and the rest. In MP2 tests of four heavy pairs that freeze shallow shells, that raised the repulsion by up to 4% at 20 to 110 eV, and by up to 16% at a few eV.", "formulas": "ZBL, Kr–C and Molière aren't calculations of this pair. They're the general screened Coulomb formulas that simulators of sputtering and implantation use, with the last two on Firsov's screening length, as in SDTrimSP's manual (Mutzke et al., report IPP 2019-02).", "numerical_checks": "A sample of 89 pairs was searched again, about twice as widely. Atoms with open d shells are the hardest to search, and there is one such atom in 39 of those pairs, and two in 14. Of the sample's 1845 distances, the second search was over 0.05 eV lower at 5 (at worst by 0.08 eV, for Mg–La at 2.2 Å, or 4% of its energy of 2.11 eV), and the first at 4 (at worst by 0.12 eV, for Br–Zr at 2 Å, or 7.1% of its energy of -1.67 eV). At 24 test geometries of 12 pairs, a much finer grid, exact integrals on the same density, and dropping fewer nearly dependent functions each moved r²SCAN's repulsion by at most 0.004 eV, and at most 0.7%.", "lab_check": "This sort of pair hasn't been checked against measurements, which we have only for pairs of noble gases. Pairs of noble gases missed our check against 26 curves of 14 pairs, which were fitted to the scattering of fast beams between 1954 and 1974, and mostly come from one review (Leonas, Sov. Phys. Usp. 15, 266 (1973)). At the middles of those curves, from 0.4 to 78 eV, r²SCAN's closest approach is off by a mean 5.4% (the mark was 5%, the signed mean is +3.7% and the worst 13%), CCSD(T)'s by 5.4% and the ZBL formula's by 9.7%. In its changes between pairs, of a mean 0.61 Å, r²SCAN is off by 21% (the mark was a third), with the right sign in 219 of the 222 over 0.1 Å.", "free_atoms_in_r²SCAN": {"N": {"spin": 3, "highest_filled_level_eV": -8.89}, "Ag": {"spin": 1, "highest_filled_level_eV": -4.94}}, "energies_eV": [{"distance_Å": 0.15, "r²SCAN": 10780.6, "LDA": 10770.1, "PBE0": 10778.5, "ωB97M-V": 10780.8, "Hartree–Fock": 10785.4, "MP2": 10782.9, "CCSD(T)": 10783.1, "ZBL": 10908.4, "Kr–C": 10715.2, "Molière": 10284.6}, {"distance_Å": 0.2, "r²SCAN": 6307.2, "LDA": 6297.8, "PBE0": 6306.4, "ωB97M-V": 6308.3, "Hartree–Fock": 6315.0, "MP2": 6312.9, "CCSD(T)": 6313.1, "ZBL": 6261.8, "Kr–C": 6173.1, "Molière": 5976.2}, {"distance_Å": 0.25, "r²SCAN": 3937.4, "LDA": 3929.5, "PBE0": 3936.5, "ωB97M-V": 3938.0, "Hartree–Fock": 3942.8, "MP2": 3941.0, "CCSD(T)": 3941.0, "ZBL": 3904.1, "Kr–C": 3879.7, "Molière": 3823.8}, {"distance_Å": 0.3, "r²SCAN": 2570.6, "LDA": 2563.9, "PBE0": 2570.0, "ωB97M-V": 2571.2, "Hartree–Fock": 2574.7, "MP2": 2572.9, "CCSD(T)": 2572.9, "ZBL": 2573.4, "Kr–C": 2579.5, "Molière": 2611.3}, {"distance_Å": 0.35, "r²SCAN": 1754.9, "LDA": 1748.8, "PBE0": 1754.4, "ωB97M-V": 1755.5, "Hartree–Fock": 1758.3, "MP2": 1756.6, "CCSD(T)": 1756.6, "ZBL": 1767.4, "Kr–C": 1784.5, "Molière": 1866.9}, {"distance_Å": 0.4, "r²SCAN": 1248.4, "LDA": 1242.9, "PBE0": 1248.1, "ωB97M-V": 1249.1, "Hartree–Fock": 1251.5, "MP2": 1250.0, "CCSD(T)": 1250.0, "ZBL": 1253.5, "Kr–C": 1272.0, "Molière": 1379.6}, {"distance_Å": 0.45, "r²SCAN": 916.0, "LDA": 911.1, "PBE0": 915.8, "ωB97M-V": 916.9, "Hartree–Fock": 919.2, "MP2": 917.6, "CCSD(T)": 917.6, "ZBL": 912.3, "Kr–C": 928.5, "Molière": 1044.5}, {"distance_Å": 0.5, "r²SCAN": 680.3, "LDA": 675.9, "PBE0": 680.1, "ωB97M-V": 681.0, "Hartree–Fock": 683.1, "MP2": 681.9, "CCSD(T)": 681.8, "ZBL": 678.4, "Kr–C": 691.3, "Molière": 805.3}, {"distance_Å": 0.6, "r²SCAN": 373.3, "LDA": 369.8, "PBE0": 373.0, "ωB97M-V": 373.7, "Hartree–Fock": 375.1, "MP2": 374.1, "CCSD(T)": 374.1, "ZBL": 394.6, "Kr–C": 401.7, "Molière": 497.5}, {"distance_Å": 0.7, "r²SCAN": 208.1, "LDA": 205.3, "PBE0": 207.9, "ωB97M-V": 208.3, "Hartree–Fock": 209.8, "MP2": 208.5, "CCSD(T)": 208.6, "ZBL": 241.7, "Kr–C": 245.4, "Molière": 318.3}, {"distance_Å": 0.8, "r²SCAN": 120.3, "LDA": 117.8, "PBE0": 120.2, "ωB97M-V": 120.4, "Hartree–Fock": 122.5, "MP2": 120.5, "CCSD(T)": 120.8, "ZBL": 153.9, "Kr–C": 155.8, "Molière": 208.5}, {"distance_Å": 0.9, "r²SCAN": 71.87, "LDA": 69.58, "PBE0": 71.87, "ωB97M-V": 72.04, "Hartree–Fock": 74.8, "MP2": 71.98, "CCSD(T)": 72.44, "ZBL": 100.9, "Kr–C": 101.9, "Molière": 139.0}, {"distance_Å": 1.0, "r²SCAN": 43.71, "LDA": 41.56, "PBE0": 43.79, "ωB97M-V": 43.96, "Hartree–Fock": 47.2, "MP2": 43.78, "CCSD(T)": 44.33, "ZBL": 67.76, "Kr–C": 68.21, "Molière": 93.8}, {"distance_Å": 1.1, "r²SCAN": 26.55, "LDA": 24.53, "PBE0": 26.73, "ωB97M-V": 26.91, "Hartree–Fock": 30.46, "MP2": 26.61, "CCSD(T)": 27.18, "ZBL": 46.41, "Kr–C": 46.5, "Molière": 63.97}, {"distance_Å": 1.2, "r²SCAN": 15.8, "LDA": 13.92, "PBE0": 16.08, "ωB97M-V": 16.29, "Hartree–Fock": 20.02, "MP2": 15.82, "CCSD(T)": 16.45, "ZBL": 32.35, "Kr–C": 32.15, "Molière": 44.0}, {"distance_Å": 1.3, "r²SCAN": 9.016, "LDA": 7.28, "PBE0": 9.362, "ωB97M-V": 9.6, "Hartree–Fock": 13.34, "MP2": 9.164, "CCSD(T)": 9.634, "ZBL": 22.89, "Kr–C": 22.49, "Molière": 30.47}, {"distance_Å": 1.4, "r²SCAN": 4.743, "LDA": 3.158, "PBE0": 5.121, "ωB97M-V": 5.36, "Hartree–Fock": 8.868, "MP2": 5.281, "CCSD(T)": 5.399, "ZBL": 16.43, "Kr–C": 15.87, "Molière": 21.23}, {"distance_Å": 1.5, "r²SCAN": 2.084, "LDA": 0.653, "PBE0": 2.455, "ωB97M-V": 2.667, "Hartree–Fock": 5.84, "MP2": 2.756, "CCSD(T)": 2.739, "ZBL": 11.94, "Kr–C": 11.29, "Molière": 14.87}, {"distance_Å": 1.6, "r²SCAN": 0.464, "LDA": -0.816, "PBE0": 0.801, "ωB97M-V": 0.969, "Hartree–Fock": 3.813, "MP2": 1.123, "CCSD(T)": 1.078, "ZBL": 8.785, "Kr–C": 8.075, "Molière": 10.46}, {"distance_Å": 1.8, "r²SCAN": -1.01, "LDA": -2.015, "PBE0": -0.762, "ωB97M-V": -0.686, "Hartree–Fock": 1.596, "MP2": -0.419, "CCSD(T)": -0.502, "ZBL": 4.91, "Kr–C": 4.194, "Molière": 5.233}, {"distance_Å": 2.0, "r²SCAN": -1.331, "LDA": -2.127, "PBE0": -1.156, "ωB97M-V": -1.143, "Hartree–Fock": 0.712, "MP2": -0.673, "CCSD(T)": -0.884, "ZBL": 2.85, "Kr–C": 2.211, "Molière": 2.652}], "closest_approach": {"about": "The turning point of a head-on collision with that energy in the centre-of-mass frame, by interpolating each method's energies.", "values": [{"energy_eV": 1, "distance_Å": {"r²SCAN": 1.56, "LDA": 1.482, "PBE0": 1.585, "ωB97M-V": 1.598, "Hartree–Fock": 1.914, "MP2": 1.61, "CCSD(T)": 1.606, "ZBL": 2.421, "Kr–C": 2.253, "Molière": 2.292}, "formulas'_errors_in_%_of_r²SCAN's_distance": {"ZBL": 55.2, "Kr–C": 44.4, "Molière": 46.9}, "of_the_methods_but_Hartree–Fock": {"spread_in_%_of_r²SCAN's_distance": 8.2, "against_ZBL": "all stop the atoms closer together"}}, {"energy_eV": 3, "distance_Å": {"r²SCAN": 1.46, "LDA": 1.405, "PBE0": 1.475, "ωB97M-V": 1.485, "Hartree–Fock": 1.655, "MP2": 1.488, "CCSD(T)": 1.488, "ZBL": 1.981, "Kr–C": 1.904, "Molière": 1.963}, "formulas'_errors_in_%_of_r²SCAN's_distance": {"ZBL": 35.7, "Kr–C": 30.4, "Molière": 34.5}, "of_the_methods_but_Hartree–Fock": {"spread_in_%_of_r²SCAN's_distance": 5.7, "against_ZBL": "all stop the atoms closer together"}}, {"energy_eV": 10, "distance_Å": {"r²SCAN": 1.282, "LDA": 1.253, "PBE0": 1.288, "ωB97M-V": 1.293, "Hartree–Fock": 1.371, "MP2": 1.284, "CCSD(T)": 1.293, "ZBL": 1.557, "Kr–C": 1.536, "Molière": 1.613}, "formulas'_errors_in_%_of_r²SCAN's_distance": {"ZBL": 21.5, "Kr–C": 19.8, "Molière": 25.8}, "of_the_methods_but_Hartree–Fock": {"spread_in_%_of_r²SCAN's_distance": 3.1, "against_ZBL": "all stop the atoms closer together"}}, {"energy_eV": 30, "distance_Å": {"r²SCAN": 1.076, "LDA": 1.062, "PBE0": 1.077, "ωB97M-V": 1.078, "Hartree–Fock": 1.104, "MP2": 1.076, "CCSD(T)": 1.08, "ZBL": 1.221, "Kr–C": 1.219, "Molière": 1.304}, "formulas'_errors_in_%_of_r²SCAN's_distance": {"ZBL": 13.5, "Kr–C": 13.3, "Molière": 21.3}, "of_the_methods_but_Hartree–Fock": {"spread_in_%_of_r²SCAN's_distance": 1.6, "against_ZBL": "all stop the atoms closer together"}}, {"energy_eV": 100, "distance_Å": {"r²SCAN": 0.835, "LDA": 0.831, "PBE0": 0.835, "ωB97M-V": 0.836, "Hartree–Fock": 0.84, "MP2": 0.836, "CCSD(T)": 0.836, "ZBL": 0.902, "Kr–C": 0.905, "Molière": 0.984}, "formulas'_errors_in_%_of_r²SCAN's_distance": {"ZBL": 8.0, "Kr–C": 8.3, "Molière": 17.7}, "of_the_methods_but_Hartree–Fock": {"spread_in_%_of_r²SCAN's_distance": 0.7, "against_ZBL": "all stop the atoms closer together"}}, {"energy_eV": 300, "distance_Å": {"r²SCAN": 0.637, "LDA": 0.635, "PBE0": 0.637, "ωB97M-V": 0.637, "Hartree–Fock": 0.638, "MP2": 0.637, "CCSD(T)": 0.637, "ZBL": 0.655, "Kr–C": 0.658, "Molière": 0.714}, "formulas'_errors_in_%_of_r²SCAN's_distance": {"ZBL": 2.8, "Kr–C": 3.3, "Molière": 12.0}, "of_the_methods_but_Hartree–Fock": {"spread_in_%_of_r²SCAN's_distance": 0.3, "against_ZBL": "all stop the atoms closer together"}}, {"energy_eV": 1000, "distance_Å": {"r²SCAN": 0.4355, "LDA": 0.4347, "PBE0": 0.4355, "ωB97M-V": 0.4357, "Hartree–Fock": 0.4361, "MP2": 0.4358, "CCSD(T)": 0.4358, "ZBL": 0.4352, "Kr–C": 0.4379, "Molière": 0.4582}, "formulas'_errors_in_%_of_r²SCAN's_distance": {"ZBL": -0.1, "Kr–C": 0.5, "Molière": 5.2}, "of_the_methods_but_Hartree–Fock": {"spread_in_%_of_r²SCAN's_distance": 0.3, "against_ZBL": "they disagree on the sign"}}, {"energy_eV": 3000, "distance_Å": {"r²SCAN": 0.2813, "LDA": 0.281, "PBE0": 0.2812, "ωB97M-V": 0.2813, "Hartree–Fock": 0.2814, "MP2": 0.2814, "CCSD(T)": 0.2814, "ZBL": 0.2809, "Kr–C": 0.2808, "Molière": 0.281}, "formulas'_errors_in_%_of_r²SCAN's_distance": {"ZBL": -0.1, "Kr–C": -0.1, "Molière": -0.1}, "of_the_methods_but_Hartree–Fock": {"spread_in_%_of_r²SCAN's_distance": 0.1, "against_ZBL": "all stop the atoms farther apart"}}]}, "momentum_transfer_cross_section": {"about": "The classical scattering integral of 1 − cos θ over the impact area, at that energy in the centre-of-mass frame, by our own quadrature. A calculated curve counts only where it's positive, so the pair's attraction is left out. The nuclear stopping is the energy that the moving atom loses to one at rest, integrated over the impact area, and so is that area times half its loss in a head-on collision. It's for the elements' mean masses, and leaves out electronic stopping.", "values": [{"energy_eV": 100, "area_Å²": {"r²SCAN": 2.6, "LDA": 2.56, "PBE0": 2.6, "ωB97M-V": 2.6, "MP2": 2.59, "CCSD(T)": 2.6, "ZBL": 3.1, "Kr–C": 3.12, "Molière": 3.65}, "formulas'_errors_in_%_of_r²SCAN's_area": {"ZBL": 19.4, "Kr–C": 20.0, "Molière": 40.6}, "nuclear_stopping": {"N on Ag": {"energy_in_the_laboratory_eV": 113, "eV_Å²": {"r²SCAN": 59.7, "ZBL": 71.3}}, "Ag on N": {"energy_in_the_laboratory_eV": 870, "eV_Å²": {"r²SCAN": 460.0, "ZBL": 549.0}}}}, {"energy_eV": 300, "area_Å²": {"r²SCAN": 1.55, "LDA": 1.54, "PBE0": 1.54, "ωB97M-V": 1.55, "MP2": 1.55, "CCSD(T)": 1.55, "ZBL": 1.7, "Kr–C": 1.71, "Molière": 2.03}, "formulas'_errors_in_%_of_r²SCAN's_area": {"ZBL": 9.7, "Kr–C": 10.8, "Molière": 31.4}, "nuclear_stopping": {"N on Ag": {"energy_in_the_laboratory_eV": 339, "eV_Å²": {"r²SCAN": 107.0, "ZBL": 117.0}}, "Ag on N": {"energy_in_the_laboratory_eV": 2610, "eV_Å²": {"r²SCAN": 821.0, "ZBL": 901.0}}}}, {"energy_eV": 1000, "area_Å²": {"r²SCAN": 0.784, "LDA": 0.782, "PBE0": 0.784, "ωB97M-V": 0.785, "MP2": 0.785, "CCSD(T)": 0.785, "ZBL": 0.789, "Kr–C": 0.799, "Molière": 0.91}, "formulas'_errors_in_%_of_r²SCAN's_area": {"ZBL": 0.5, "Kr–C": 1.9, "Molière": 16.0}, "nuclear_stopping": {"N on Ag": {"energy_in_the_laboratory_eV": 1130, "eV_Å²": {"r²SCAN": 180.0, "ZBL": 181.0}}, "Ag on N": {"energy_in_the_laboratory_eV": 8701, "eV_Å²": {"r²SCAN": 1390.0, "ZBL": 1400.0}}}}, {"energy_eV": 3000, "area_Å²": {"r²SCAN": 0.351, "LDA": 0.35, "PBE0": 0.351, "ωB97M-V": 0.351, "MP2": 0.351, "CCSD(T)": 0.351, "ZBL": 0.35, "Kr–C": 0.353, "Molière": 0.37}, "formulas'_errors_in_%_of_r²SCAN's_area": {"ZBL": -0.2, "Kr–C": 0.5, "Molière": 5.5}, "nuclear_stopping": {"N on Ag": {"energy_in_the_laboratory_eV": 3390, "eV_Å²": {"r²SCAN": 242.0, "ZBL": 241.0}}, "Ag on N": {"energy_in_the_laboratory_eV": 26103, "eV_Å²": {"r²SCAN": 1860.0, "ZBL": 1860.0}}}}]}, "electronic_states": {"about": "In r²SCAN. The screening is the energy as a share of the bare nuclei's repulsion. The spin is the excess of electrons with one spin over those with the other, or 2S. Where S² is well over S(S + 1), the determinant mixes several spin states, and its spin needn't be the true ground state's. Other methods' spins are given where their lowest configuration's differs. A dipole is positive if the second atom's end is. The next configuration's energy is over the lowest's, and is given only where one that was run lies within 1 eV. It has to differ in its numbers of σ, π, δ or φ electrons, or of doubly filled orbitals.", "values": [{"distance_Å": 0.15, "screening": 0.341, "electrons": "23 σ, 23 π, 8 δ", "spin": 2, "S²": 2.01, "highest_filled_level_eV": -5.96, "dipole_D": -0.47, "next_configuration_eV": 0.63, "starts_tried": 15}, {"distance_Å": 0.2, "screening": 0.266, "electrons": "24 σ, 22 π, 8 δ", "spin": 2, "S²": 2.01, "highest_filled_level_eV": -5.75, "dipole_D": -1.18, "starts_tried": 10}, {"distance_Å": 0.25, "screening": 0.208, "electrons": "24 σ, 22 π, 8 δ", "spin": 2, "S²": 2.01, "highest_filled_level_eV": -5.44, "dipole_D": -1.04, "next_configuration_eV": 0.58, "starts_tried": 10}, {"distance_Å": 0.3, "screening": 0.163, "electrons": "23 σ, 23 π, 8 δ", "spin": 2, "S²": 2.01, "highest_filled_level_eV": -4.97, "dipole_D": 1.43, "next_configuration_eV": 0.08, "starts_tried": 12}, {"distance_Å": 0.35, "screening": 0.13, "electrons": "23 σ, 23 π, 8 δ", "spin": 2, "S²": 2.01, "highest_filled_level_eV": -5.08, "dipole_D": 1.06, "next_configuration_eV": 0.55, "starts_tried": 11}, {"distance_Å": 0.4, "screening": 0.105, "electrons": "23 σ, 23 π, 8 δ", "spin": 2, "S²": 2.01, "highest_filled_level_eV": -5.1, "dipole_D": 0.43, "next_configuration_eV": 0.76, "starts_tried": 11}, {"distance_Å": 0.45, "screening": 0.087, "electrons": "23 σ, 23 π, 8 δ", "spin": 2, "S²": 2.01, "highest_filled_level_eV": -4.88, "dipole_D": -0.27, "next_configuration_eV": 0.48, "starts_tried": 11}, {"distance_Å": 0.5, "screening": 0.0718, "electrons": "24 σ, 22 π, 8 δ", "spin": 2, "S²": 2.02, "highest_filled_level_eV": -5.0, "dipole_D": -3.68, "next_configuration_eV": 0.91, "starts_tried": 11}, {"distance_Å": 0.6, "screening": 0.0473, "electrons": "24 σ, 22 π, 8 δ", "spin": 2, "S²": 2.02, "highest_filled_level_eV": -5.46, "dipole_D": -2.58, "starts_tried": 11}, {"distance_Å": 0.7, "screening": 0.0308, "electrons": "24 σ, 22 π, 8 δ", "spin": 2, "S²": 2.02, "highest_filled_level_eV": -5.35, "dipole_D": -2.6, "starts_tried": 10}, {"distance_Å": 0.8, "screening": 0.0203, "electrons": "24 σ, 22 π, 8 δ", "spin": 2, "S²": 2.01, "highest_filled_level_eV": -5.36, "dipole_D": -2.55, "starts_tried": 10}, {"distance_Å": 0.9, "screening": 0.0137, "electrons": "24 σ, 22 π, 8 δ", "spin": 2, "S²": 2.01, "highest_filled_level_eV": -5.47, "dipole_D": -2.25, "next_configuration_eV": 0.98, "starts_tried": 10}, {"distance_Å": 1.0, "screening": 0.00923, "electrons": "24 σ, 22 π, 8 δ", "spin": 2, "S²": 2.0, "highest_filled_level_eV": -5.37, "dipole_D": -1.69, "next_configuration_eV": 0.96, "starts_tried": 10}, {"distance_Å": 1.1, "screening": 0.00616, "electrons": "24 σ, 22 π, 8 δ", "spin": 2, "S²": 2.0, "highest_filled_level_eV": -5.41, "dipole_D": -0.95, "next_configuration_eV": 0.82, "starts_tried": 10}, {"distance_Å": 1.2, "screening": 0.004, "electrons": "24 σ, 22 π, 8 δ", "spin": 2, "S²": 2.01, "highest_filled_level_eV": -5.5, "dipole_D": -0.13, "next_configuration_eV": 0.77, "starts_tried": 10}, {"distance_Å": 1.3, "screening": 0.00247, "electrons": "24 σ, 22 π, 8 δ", "spin": 2, "S²": 2.01, "highest_filled_level_eV": -5.59, "dipole_D": 0.69, "next_configuration_eV": 0.81, "starts_tried": 11}, {"distance_Å": 1.4, "screening": 0.0014, "electrons": "24 σ, 22 π, 8 δ", "spin": 2, "S²": 2.01, "highest_filled_level_eV": -5.64, "dipole_D": 1.44, "next_configuration_eV": 0.92, "starts_tried": 12}, {"distance_Å": 1.5, "screening": 0.00066, "electrons": "24 σ, 22 π, 8 δ", "spin": 2, "S²": 2.01, "highest_filled_level_eV": -5.64, "dipole_D": 2.08, "starts_tried": 15}, {"distance_Å": 1.6, "screening": 0.000157, "electrons": "24 σ, 22 π, 8 δ", "spin": 2, "S²": 2.02, "highest_filled_level_eV": -5.62, "dipole_D": 2.56, "starts_tried": 13}, {"distance_Å": 1.8, "screening": -0.000384, "electrons": "24 σ, 22 π, 8 δ", "spin": 2, "S²": 2.05, "highest_filled_level_eV": -5.57, "dipole_D": 3.08, "starts_tried": 13}, {"distance_Å": 2.0, "screening": -0.000562, "electrons": "24 σ, 22 π, 8 δ", "spin": 2, "S²": 2.1, "highest_filled_level_eV": -5.5, "dipole_D": 3.23, "starts_tried": 12}]}, "convergence_with_the_basis": [{"distance_Å": 0.3, "r²SCAN_eV": {"double_zeta": 2581.1, "triple_zeta": 2570.6, "quadruple_zeta": 2569.6}, "triple_over_quadruple_in_%": 0.0}, {"distance_Å": 0.6, "r²SCAN_eV": {"double_zeta": 379.1, "triple_zeta": 373.3, "quadruple_zeta": 372.5}, "triple_over_quadruple_in_%": 0.2}, {"distance_Å": 1.1, "r²SCAN_eV": {"double_zeta": 27.5, "triple_zeta": 26.55, "quadruple_zeta": 26.42}, "triple_over_quadruple_in_%": 0.5}, {"distance_Å": 1.5, "r²SCAN_eV": {"double_zeta": 2.226, "triple_zeta": 2.084, "quadruple_zeta": 2.068}, "triple_over_quadruple_in_%": 0.8}], "against_VASP": {"about": "How close VASP's PAW files can come. These are other runs than those above: r²SCAN without spin and with Fermi smearing of 0.3 eV, for the pair and its atoms, so that both codes treat spin and occupations alike. The values are free energies. VASP had its PBE-made files, a cubic box of 11 Å and the stated cutoff. Its error is against PySCF with all electrons, and includes those of its frozen cores, its overlapping spheres, its cutoff and its box, and that of PySCF's basis. The box's reached 3.5% in tests with Cs, at 3 eV. VASP's error is given as a percentage only where the all-electron repulsion is over 3 eV. A null is a run that didn't converge or finish, as VASP's may not where its spheres overlap far.", "values": [{"distance_Å": 0.7, "all_electrons_eV": 205.3, "VASP_eV": {"N and Ag at 400 eV": 180.3, "N and Ag_pv at 400 eV": 243.7, "N_h_GW and Ag_sv_GW at 900 eV": 217.5}, "error_in_%": {"N and Ag at 400 eV": -12.2, "N and Ag_pv at 400 eV": 18.7, "N_h_GW and Ag_sv_GW at 900 eV": 5.9}}, {"distance_Å": 0.8, "all_electrons_eV": 117.4, "VASP_eV": {"N and Ag at 400 eV": 114.6, "N and Ag_pv at 400 eV": 143.8, "N_h_GW and Ag_sv_GW at 900 eV": 124.4}, "error_in_%": {"N and Ag at 400 eV": -2.3, "N and Ag_pv at 400 eV": 22.5, "N_h_GW and Ag_sv_GW at 900 eV": 6.0}}, {"distance_Å": 0.9, "all_electrons_eV": 68.88, "VASP_eV": {"N and Ag at 400 eV": 73.1, "N and Ag_pv at 400 eV": 84.45, "N_h_GW and Ag_sv_GW at 900 eV": 72.14}, "error_in_%": {"N and Ag at 400 eV": 6.1, "N and Ag_pv at 400 eV": 22.6, "N_h_GW and Ag_sv_GW at 900 eV": 4.7}}, {"distance_Å": 1.0, "all_electrons_eV": 40.75, "VASP_eV": {"N and Ag at 400 eV": 45.34, "N and Ag_pv at 400 eV": 49.01, "N_h_GW and Ag_sv_GW at 900 eV": 42.13}, "error_in_%": {"N and Ag at 400 eV": 11.3, "N and Ag_pv at 400 eV": 20.3, "N_h_GW and Ag_sv_GW at 900 eV": 3.4}}, {"distance_Å": 1.1, "all_electrons_eV": 23.65, "VASP_eV": {"N and Ag at 400 eV": 26.8, "N and Ag_pv at 400 eV": 27.63, "N_h_GW and Ag_sv_GW at 900 eV": 24.21}, "error_in_%": {"N and Ag at 400 eV": 13.3, "N and Ag_pv at 400 eV": 16.8, "N_h_GW and Ag_sv_GW at 900 eV": 2.4}}, {"distance_Å": 1.2, "all_electrons_eV": 12.98, "VASP_eV": {"N and Ag at 400 eV": 14.69, "N and Ag_pv at 400 eV": 14.74, "N_h_GW and Ag_sv_GW at 900 eV": 13.2}, "error_in_%": {"N and Ag at 400 eV": 13.2, "N and Ag_pv at 400 eV": 13.6, "N_h_GW and Ag_sv_GW at 900 eV": 1.7}}, {"distance_Å": 1.3, "all_electrons_eV": 6.293, "VASP_eV": {"N and Ag at 400 eV": 7.048, "N and Ag_pv at 400 eV": 7.023, "N_h_GW and Ag_sv_GW at 900 eV": 6.383}, "error_in_%": {"N and Ag at 400 eV": 12.0, "N and Ag_pv at 400 eV": 11.6, "N_h_GW and Ag_sv_GW at 900 eV": 1.4}}, {"distance_Å": 1.4, "all_electrons_eV": 2.146, "VASP_eV": {"N and Ag at 400 eV": 2.415, "N and Ag_pv at 400 eV": 2.43, "N_h_GW and Ag_sv_GW at 900 eV": 2.182}}, {"distance_Å": 1.5, "all_electrons_eV": -0.368, "VASP_eV": {"N and Ag at 400 eV": -0.29, "N and Ag_pv at 400 eV": -0.261, "N_h_GW and Ag_sv_GW at 900 eV": -0.354}}, {"distance_Å": 1.6, "all_electrons_eV": -1.833, "VASP_eV": {"N and Ag at 400 eV": -1.815, "N and Ag_pv at 400 eV": -1.789, "N_h_GW and Ag_sv_GW at 900 eV": -1.828}}, {"distance_Å": 1.8, "all_electrons_eV": -3.007, "VASP_eV": {"N and Ag at 400 eV": -3.004, "N and Ag_pv at 400 eV": -2.986, "N_h_GW and Ag_sv_GW at 900 eV": -3.005}}, {"distance_Å": 2.0, "all_electrons_eV": -3.079, "VASP_eV": {"N and Ag at 400 eV": -3.072, "N and Ag_pv at 400 eV": -3.059, "N_h_GW and Ag_sv_GW at 900 eV": -3.077}}]}, "run_times": ["a free atom's levels in PySCF, in r²SCAN and then Hartree–Fock, to choose its frozen core, 2 runs (1 atoms): 2 to 4 s each on 16 vCPUs (AMD EPYC).", "all-electron runs of a free atom in PySCF: a search of its configurations in r²SCAN, and then LDA, PBE0, ωB97M-V, Hartree–Fock, MP2 and CCSD(T), 2 runs (1 atoms): 7 to 135 s each on 16 vCPUs (AMD EPYC).", "all-electron runs of the pair at each distance in PySCF: a search of its configurations in r²SCAN, and then LDA, PBE0, ωB97M-V, Hartree–Fock, MP2 and CCSD(T) (2 atoms): 1,048 s on 32 vCPUs (AMD EPYC).", "a search of the pair's configurations, in all-electron Hartree–Fock in PySCF (2 atoms): 332 s on 16 vCPUs (AMD EPYC).", "all-electron runs of a free atom in PySCF, from each high-spin filling of its s and d orbitals: r²SCAN, LDA, PBE0, ωB97M-V, Hartree–Fock, MP2 and CCSD(T) (1 atoms): 34 s on 16 vCPUs (AMD EPYC).", "all-electron r²SCAN single points without spin in PySCF, of the pair and its atoms (2 atoms): 38 s on 16 vCPUs (AMD EPYC)."]}